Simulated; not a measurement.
{"formula": "Ba2MoO5", "space_group": "I4mm", "property": "Bader charges", "method": {"name": "r²SCAN, with Bader's analysis of the density", "program": "our DFT code", "known_error": "In our tests on over 100 crystals, our DFT code's and VASP's mean charges of an element differed by 0.01 e in the median, and by about 0.3 e at most, in perchlorates, where our DFT code's match a calculation with all the electrons."}, "notes": ["Sites are numbered by element in the order of the structure's list, and are given only where an element's atoms differ by 0.05 e or more.", "A Bader charge is not an oxidation state: in a salt it's usually smaller, and in an alloy it also counts how the atoms share the space.", "Our own script averages the atoms' charges, and gives any maximum of the density on a bond between two like atoms of a non-metal or metalloid to those atoms.", "The remaining notes are on the crystal's structure and ground state.", "In a wide-gap oxide of Ti, V, Nb, Ta, Mo or W, the gap in r²SCAN is typically 0 to 15% below the measured edge of absorption, by our tests."], "caution": "The crystal's structure or ground state is in some doubt; see the notes after the results.", "values": {"mean_charges_e": {"Ba": 1.62, "Mo": 2.68, "O": -1.18}, "charges_of_unlike_sites_e": {"O1": -1.03, "O2": -1.22}, "mean_basin_volumes_Å3": {"Ba": 25.3, "Mo": 9.9, "O": 16.4}}, "structure": {"cell": {"a": 6.161, "c": 7.734}, "sites": [["Ba", "4b", 0, 0.5, 0], ["Mo", "2a", 0, 0, 0.254], ["O", "2a", 0, 0, 0.4802], ["O", "8c", 0.2087, 0.2087, 0.1916]], "relaxed_in": "r²SCAN", "starting_structure": "a calculated one from the Alexandria database"}, "ground_state": {"method": "r²SCAN", "program": "our DFT code", "energy_above_hull_meV_per_atom": 96, "magnetic_order": "none"}, "notes_on_the_results": {"notes": ["The basins leave out 3% of the cell, where the density is under 0.001 electrons per bohr³.", "The remaining notes are on the crystal's structure and ground state.", "The crystal lies 96 meV per atom above another structure of this formula, one built by analogy with a form of Ba₂IrO₅, in space group Pna2_1."]}, "run_times": {"this_property": ["Our DFT code, r²SCAN single point with Bader charges (8 atoms, 7×7×7 k-mesh): 14 s on 4 vCPUs (AMD EPYC)."]}}